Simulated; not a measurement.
{"formula": "C15H13N3OS2", "space_group": "P-1", "property": "electric field gradients and quadrupole couplings", "method": {"name": "r²SCAN+rVV10", "program": "dft", "known_error": "In our tests on 74 crystals, 83 quadrupole couplings of various elements lay typically 10% from the measured ones, and within 25% four times in five, though small ones can be far off."}, "notes": ["The gradients are for atoms at rest. Vzz is the tensor's principal value of largest size. A coupling is the size of eQVzz/h, for the isotope's tabulated quadrupole moment Q (Stone, IAEA, INDC(NDS)-0833, 2021). A site's number counts its element's sites in the structure's order.", "Our tests had no ²H, and no ¹⁴N in a molecule. Where water or a CH₃, NH₃ or NH₄ group turns, a measured coupling is an average, and can be far smaller.", "The remaining notes are on the crystal's structure and ground state.", "In a crystal of molecules, the gap in r²SCAN+rVV10 was typically 35 to 45% narrower than by G₀W₀ in our tests."], "caution": "Some of these results are doubtful; see the notes after them.", "structure": {"cell": {"a": 8.117, "b": 8.987, "c": 10.934, "alpha": 73.78, "beta": 89.37, "gamma": 69.23}, "sites": [["C", "2i", 0.0339, 0.2305, 0.4723], ["C", "2i", 0.0413, 0.3022, 0.6717], ["C", "2i", 0.1085, 0.2474, 0.1302], ["C", "2i", 0.1073, 0.7377, 0.294], ["C", "2i", 0.1109, 0.2848, 0.5553], ["C", "2i", 0.1146, 0.8076, 0.4921], ["C", "2i", 0.1215, 0.1276, 0.0682], ["C", "2i", 0.1836, 0.7928, 0.3766], ["C", "2i", 0.2127, 0.5866, 0.9241], ["C", "2i", 0.2651, 0.3835, 0.6864], ["C", "2i", 0.2864, 0.0045, 0.0771], ["C", "2i", 0.3511, 0.4279, 0.9101], ["C", "2i", 0.4036, 0.127, 0.2061], ["C", "2i", 0.4295, 0.0038, 0.146], ["C", "2i", 0.4484, 0.8716, 0.7144], ["H", "2i", 0.007, 0.1336, 0.0152], ["H", "2i", 0.035, 0.5349, 0.83], ["H", "2i", 0.089, 0.218, 0.3835], ["H", "2i", 0.1615, 0.723, 0.2052], ["H", "2i", 0.1766, 0.8509, 0.555], ["H", "2i", 0.2988, 0.8249, 0.3508], ["H", "2i", 0.3025, 0.9093, 0.0301], ["H", "2i", 0.3047, 0.3242, 0.9366], ["H", "2i", 0.3194, 0.9401, 0.7406], ["H", "2i", 0.4727, 0.3982, 0.9687], ["H", "2i", 0.4543, 0.9305, 0.613], ["H", "2i", 0.4398, 0.0896, 0.8469], ["H", "2i", 0.4597, 0.7443, 0.7242], ["O", "2i", 0.2514, 0.6748, 0.9773], ["N", "2i", 0.0474, 0.6187, 0.8731], ["N", "2i", 0.1306, 0.36, 0.7428], ["N", "2i", 0.2452, 0.2475, 0.1974], ["S", "2i", 0.2968, 0.3396, 0.5399], ["S", "2i", 0.4158, 0.447, 0.7485]], "relaxed_in": "r²SCAN+rVV10", "starting_structure": "a measured one from the Crystallography Open Database"}, "values": {"sites": {"C1": {"Vzz_1e21_V_per_m2": 2.49, "asymmetry": 0.35}, "C2": {"Vzz_1e21_V_per_m2": -2.26, "asymmetry": 0.32}, "C3": {"Vzz_1e21_V_per_m2": -2.42, "asymmetry": 0.47}, "C4": {"Vzz_1e21_V_per_m2": 2.63, "asymmetry": 0.26}, "C5": {"Vzz_1e21_V_per_m2": -2.6, "asymmetry": 0.28}, "C6": {"Vzz_1e21_V_per_m2": 2.75, "asymmetry": 0.09}, "C7": {"Vzz_1e21_V_per_m2": 2.35, "asymmetry": 0.46}, "C8": {"Vzz_1e21_V_per_m2": 2.84, "asymmetry": 0.05}, "C9": {"Vzz_1e21_V_per_m2": 3.32, "asymmetry": 0.55}, "C10": {"Vzz_1e21_V_per_m2": -1.47, "asymmetry": 0.27}, "C11": {"Vzz_1e21_V_per_m2": 3.85, "asymmetry": 0.06}, "C12": {"Vzz_1e21_V_per_m2": 3.1, "asymmetry": 0.57}, "C13": {"Vzz_1e21_V_per_m2": 3.1, "asymmetry": 0.58}, "C14": {"Vzz_1e21_V_per_m2": 2.34, "asymmetry": 0.17}, "C15": {"Vzz_1e21_V_per_m2": 0.68, "asymmetry": 0.85}, "H1": {"Vzz_1e21_V_per_m2": 2.92, "asymmetry": 0.06, "isotope": "2H", "quadrupole_coupling_size_MHz": 0.202, "highest_NQR_line_MHz": 0.154}, "H2": {"Vzz_1e21_V_per_m2": 2.93, "asymmetry": 0.19, "isotope": "2H", "quadrupole_coupling_size_MHz": 0.202, "highest_NQR_line_MHz": 0.161}, "H3": {"Vzz_1e21_V_per_m2": 2.84, "asymmetry": 0.06, "isotope": "2H", "quadrupole_coupling_size_MHz": 0.196, "highest_NQR_line_MHz": 0.15}, "H4": {"Vzz_1e21_V_per_m2": 2.84, "asymmetry": 0.06, "isotope": "2H", "quadrupole_coupling_size_MHz": 0.196, "highest_NQR_line_MHz": 0.15}, "H5": {"Vzz_1e21_V_per_m2": 2.91, "asymmetry": 0.07, "isotope": "2H", "quadrupole_coupling_size_MHz": 0.201, "highest_NQR_line_MHz": 0.154}, "H6": {"Vzz_1e21_V_per_m2": 2.88, "asymmetry": 0.06, "isotope": "2H", "quadrupole_coupling_size_MHz": 0.199, "highest_NQR_line_MHz": 0.152}, "H7": {"Vzz_1e21_V_per_m2": 2.78, "asymmetry": 0.04, "isotope": "2H", "quadrupole_coupling_size_MHz": 0.192, "highest_NQR_line_MHz": 0.146}, "H8": {"Vzz_1e21_V_per_m2": 2.68, "asymmetry": 0.05, "isotope": "2H", "quadrupole_coupling_size_MHz": 0.186, "highest_NQR_line_MHz": 0.141}, "H9": {"Vzz_1e21_V_per_m2": 2.79, "asymmetry": 0.04, "isotope": "2H", "quadrupole_coupling_size_MHz": 0.193, "highest_NQR_line_MHz": 0.147}, "H10": {"Vzz_1e21_V_per_m2": 2.55, "asymmetry": 0.03, "isotope": "2H", "quadrupole_coupling_size_MHz": 0.176, "highest_NQR_line_MHz": 0.134}, "H11": {"Vzz_1e21_V_per_m2": 2.79, "asymmetry": 0.03, "isotope": "2H", "quadrupole_coupling_size_MHz": 0.193, "highest_NQR_line_MHz": 0.146}, "H12": {"Vzz_1e21_V_per_m2": 2.9, "asymmetry": 0.07, "isotope": "2H", "quadrupole_coupling_size_MHz": 0.201, "highest_NQR_line_MHz": 0.154}, "H13": {"Vzz_1e21_V_per_m2": 2.81, "asymmetry": 0.03, "isotope": "2H", "quadrupole_coupling_size_MHz": 0.194, "highest_NQR_line_MHz": 0.147}, "O": {"Vzz_1e21_V_per_m2": -15.7, "asymmetry": 0.12, "isotope": "17O", "quadrupole_coupling_size_MHz": 9.72, "highest_NQR_line_MHz": 2.91}, "N1": {"Vzz_1e21_V_per_m2": -6.31, "asymmetry": 0.42, "Vzz_axis": "at 89° to the line to its nearest atom, an H", "isotope": "14N", "quadrupole_coupling_size_MHz": 3.12, "highest_NQR_line_MHz": 2.67}, "N2": {"Vzz_1e21_V_per_m2": -6.9, "asymmetry": 0.32, "Vzz_axis": "at 56° to its shortest bond (to C)", "isotope": "14N", "quadrupole_coupling_size_MHz": 3.41, "highest_NQR_line_MHz": 2.83}, "N3": {"Vzz_1e21_V_per_m2": -8.72, "asymmetry": 0.05, "Vzz_axis": "at 57° to its shortest bond (to C)", "isotope": "14N", "quadrupole_coupling_size_MHz": 4.31, "highest_NQR_line_MHz": 3.28}, "S1": {"Vzz_1e21_V_per_m2": 17.8, "asymmetry": 0.86, "isotope": "33S", "quadrupole_coupling_size_MHz": 29.9, "highest_NQR_line_MHz": 16.6}, "S2": {"Vzz_1e21_V_per_m2": -23.3, "asymmetry": 0.84, "isotope": "33S", "quadrupole_coupling_size_MHz": 39.1, "highest_NQR_line_MHz": 21.7}}}, "ground_state": {"method": "r²SCAN+rVV10", "program": "dft", "energy_above_hull_meV_per_atom": 199, "magnetic_order": "none"}, "notes_on_the_results": {"notes": ["By Löwdin's projections, N1's p orbital along the axis of Vzz holds 1.57 electrons, and the two across it 1.25 each on average; N2's p orbital along the axis of Vzz holds 1.54 electrons, and the two across it 1.19 each on average; N3's p orbital along the axis of Vzz holds 1.61 electrons, and the two across it 1.17 each on average. These counts move charge from anions to cations, so they compare only between sites with like neighbours, and to about 0.03 electron. In our tests such counts followed large changes of a gradient, but not always those of about 10%.", "Where the asymmetry is near 1, Vzz's sign and axis say little."]}, "run_times": {"this_property": ["r²SCAN+rVV10 single point with electric field gradients (68 atoms, 60 k-points): 51 s on 16 vCPUs (Intel Xeon).", "r²SCAN+rVV10 single point (68 atoms, 60 k-points): 66 s on 16 vCPUs (Intel Xeon).", "Together these used 31 vCPU-minutes."]}}